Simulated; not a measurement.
{"fragment": "TiCpCl3", "formula": "TiC5H5Cl3", "covered_by": "CH3*, 10 in the cell, or 7.1 a nm²", "abbreviations": {"Cp": "cyclopentadienyl, C5H5"}, "face": "Al₃Ti(110)", "about": "Part of a network of reactions for the thermal atomic layer deposition of Al3Ti on itself. The slab was cut from the crystal at rev-vdW-DF2's lattice (a = 3.833, c = 8.610 Å), and is 8.1 Å thick, with its lowest 57% of atoms held and Al outermost. In rev-vdW-DF2 it had the lowest surface energy of 23 endings of 9 low-index faces that aren't polar, each in its smallest cell, at chemical potentials midway between those of the film's equilibria with its two neighbouring solids. In rev-vdW-DF2's tests of this slab with Cl, CO and an adatom, a finer k-mesh than the energies' moved an energy of adsorption by up to 0.03 eV (1.9%), a wider cell (where the site was the same) by 0.007 eV (0.5%), and more held layers by 0.07 eV (4.5%), where the percentages are of those energies' mean size.", "method": "Plane-wave PAW DFT in our DFT code. rev-vdW-DF2 made the structures and vibrations, from starts that learned potentials proposed, and r²SCAN+rVV10, optB88-vdW and RPBE are single points on those structures. optB88-vdW is close kin to rev-vdW-DF2, so their agreement shows little. RPBE has no dispersion, so it binds large fragments too weakly, to the slab and to each other. A star marks what is adsorbed. Energies are electronic, with no zero-point energy unless they say so. PET-MAD ran with D3 dispersion. The slab is Al66Ti18, with its lowest 48 atoms held, in a cell of 1.40 nm² by 30 Å, with a dipole correction. Its k-mesh is 2×2 shifted for structures and 3×3 shifted for energies, which are extrapolated from a Gaussian smearing of 0.2 eV. Each energy had a search for lower electronic states. rev-vdW-DF2's also tested for a magnet, and the other methods have spin only where it found one. In a bond or a structure the slab's atoms are marked (s) and the layer's (l), and z is from the slab's highest atom under the layer alone. Atoms count as bonded within 1.22 times the sum of their covalent radii plus 0.1 Å, and hollows of different stacking aren't told apart. Wavenumbers are with the slab held still, so by the reduced mass the stretch of a bond to one of its atoms is too low, by up to about half where that atom is much the lighter. The layer is held still too, so the stretch of a heavy atom's bond to one of its light atoms can be several times too low. The layer's copies are spectators, and whatever the equation names is added to them. Every structure has that same count, which stay whole on the slab but are arranged anew, and its energy is taken against the layer alone, as its own search arranged it, which needn't be the lowest way. What is added can squeeze the spectators into the rest of a small cell, which can cost more than on a wide face at this coverage. Only a metal atom that is added, bare or in a complex, may bond to spectators, and not if one of its ligands is their like. Any other bond to one counts as another species, and so as another step. Whether such a layer would form, or last at a process's temperature, isn't tested here.", "the_layer_alone_in_rev-vdW-DF2": {"copies_by_their_bonds": {"C to 1 Al": 10}}, "known_errors": ["Against 9 binding energies of H, O and small molecules on Ru, Rh and Ir, derived from measurements, the mean absolute error was 0.33 eV (29% of the mean size) in rev-vdW-DF2, 0.49 (43%) in r²SCAN+rVV10, 0.33 (29%) in optB88-vdW and 0.29 (25%) in RPBE. In rev-vdW-DF2, all of them were too strong. RPBE's error is mostly that of NH₃ and two alkanes, which it binds too weakly or not at all. In rev-vdW-DF2, 7 differences between them of over 0.2 eV (0.61 on average) were 25% off, and 100% had the right sign. So rev-vdW-DF2 missed our pass mark (0.2 eV and 25%, with differences under 50% off and 85% right in sign). Trends between faces are barely tested. No measured case had a halogen, a precursor or a large ligand, or was on Mo or a compound.", "In all 26 whole reactions that were checked against tabulated enthalpies (of metal halides, carbonyls and RuO₄), all four methods put the way from the gaseous precursor to the film too far uphill, by a mean 1.6 to 1.9 eV a molecule (47% to 57% of the mean size). Their spread doesn't show this error, and how it's shared among the steps is unknown.", "That check is of clean faces. Among spectators only two values were checked, water's binding among O on Ru and CO's barrier to burning among O on Rh (with 0.44 of a layer, against the measured 0.5), and the mean absolute error was 0.18 eV (20% of the mean size) in rev-vdW-DF2, 0.33 (37%) in r²SCAN+rVV10, 0.18 (21%) in optB88-vdW and 0.27 (30%) in RPBE. These are too few for a pass.", "A lower arrangement may exist. A fragment that is no step's reactant has seldom had such a start.", "Of 161 random states and tops on covered faces, a search twice as long from another seed found one lower by over 0.1 eV for 29 (18%), by 1.12 eV at most, and only a higher one for 25. It found one for 1 of the 2 that had none.", "In 14 random cases with no spin in the narrower cells, VASP's r²SCAN+rVV10 gave the saddles' heights over their two ends within 0.008 eV of this program's on average (1.0% of their mean size), and 0.04 eV at worst."], "search": "The learned potential PET-MAD relaxed 56 starts, and then 32 changes to the lowest. The starts brought the free molecule down onto the layer or into a hole in it, or took its poses from the clean face, so a lower form may lie behind a barrier. Some were set aside, as one of the slab's atoms left its site (7 starts). Another learned potential relaxed the lowest again. DFT relaxed 7 of the proposed structures.", "reaction": "TiCpCl3(g) → TiCpCl3*", "its_energy_eV": {"covered": {"rev-vdW-DF2": -0.46, "r²SCAN+rVV10": -0.5, "optB88-vdW": -0.63, "RPBE": 0.15, "range": "0.78 eV, 179% of their mean size (0.17 eV without RPBE)", "signs": "differ, but only by RPBE's"}, "clean": {"rev-vdW-DF2": -0.92, "r²SCAN+rVV10": -1.12, "optB88-vdW": -1.07, "RPBE": -0.1}}, "rise_from_the_clean_face_eV": {"rev-vdW-DF2": 0.46, "r²SCAN+rVV10": 0.62, "optB88-vdW": 0.44, "RPBE": 0.26, "range": "0.36 eV, 81% of their mean size (0.18 eV without RPBE)", "signs": "agree"}, "in_rev-vdW-DF2": {"bonded": "it lies clear of the slab", "bonded_on_the_clean_face": "Cl to 1 Al (×2)", "bonds_to_the_slab_Å": "none, and the nearest contact is 4.83 Å", "own_bonds_Å": {"Ti1–C2": 2.36, "Ti1–C4": 2.37, "C2–C4": 1.42, "Ti1–C6": 2.37, "C4–C6": 1.42, "Ti1–C8": 2.36, "C6–C8": 1.42, "Ti1–C10": 2.37, "C2–C10": 1.42, "C8–C10": 1.42, "Ti1–Cl12": 2.23, "Ti1–Cl13": 2.23, "Ti1–Cl14": 2.23}, "bader_charge_e": "not given, as its basins were doubtful", "work_function_eV": {"the_layer_alone": 4.74, "with_it": 4.42}, "wavenumbers_cm-1": "18 20 25 31 33 45 61 118 121 151 155 156 260 287 320 422 431 441 591 593 810 821 829 831 836 909 913 1014 1015 1060 1061 1130 1255 1363 1365 1431 1434 3141 3142 3153 3160 3169", "to_the_nearest_spectators_Å": ["H5–H(l) 2.72", "Cl14–H(l) 2.96", "Cl14–H(l) 3.01"], "structure_Å": "Ti1 0.00 0.00 5.82; C2 -2.13 -0.46 6.73; H3 -2.35 -1.48 7.03; C4 -2.34 0.08 5.43; H5 -2.75 -0.45 4.58; C6 -1.86 1.41 5.43; H7 -1.84 2.08 4.58; C8 -1.36 1.70 6.73; H9 -0.88 2.62 7.04; C10 -1.54 0.54 7.53; H11 -1.23 0.43 8.57; Cl12 1.38 -0.49 7.50; Cl13 1.17 1.45 4.60; Cl14 0.00 -1.87 4.59; H(l) -3.76 -0.97 2.11; H(l) -1.48 -3.31 2.48; H(l) 0.91 -3.87 2.54"}, "notes": ["TiCpCl3* is bound differently on the clean face (Cl to 1 Al (×2)), so the two faces' values are of unlike states."], "doubts": ["Some of these results are doubtful; see the notes after them."], "notes_on_the_results": {"doubts": ["In rev-vdW-DF2 1 of 7 starts of TiCpCl3* didn't stay as they were. The lowest of those moved an atom of the surface by 2.3 Å, 0.04 eV above the given state.", "TiCpCl3* on the clean face has a moment in r²SCAN+rVV10 that differs from rev-vdW-DF2's by over 2 μB, so that energy may include the slab's own magnetism.", "The layer itself may not last. In rev-vdW-DF2 a structure of it in which one of the slab's atoms left its site lay 0.38 eV lower, and was set aside."]}, "run_times": ["a search for a fragment's layers with the learned potential PET-MAD (172 atoms): 10,396 s on 16 vCPUs (AMD EPYC).", "anneals by molecular dynamics, and relaxations with a learned potential, and not DFT (124 atoms): 43 s on one shared H100.", "relaxations with a learned potential, and not DFT, 2 runs (124 to 138 atoms): 2 to 3 s each on one shared H100.", "rev-vdW-DF2 relaxation of a slab in our DFT code, 11 runs (124 to 138 atoms): 133 to 1,350 s each on 16 vCPUs (AMD EPYC, Intel Xeon).", "rev-vdW-DF2 single point on a slab in our DFT code, with a search for lower electronic states, 4 runs (124 to 138 atoms): 26 to 343 s each on 16 vCPUs (AMD EPYC, Intel Xeon).", "a search for a fragment's poses with the learned potential PET-MAD (98 atoms): 446 s on 16 vCPUs (AMD EPYC).", "a search for a fragment's poses among spectators with the learned potential PET-MAD (138 atoms): 832 s on 16 vCPUs (Intel Xeon).", "r²SCAN+rVV10 single point on a slab in our DFT code, with a search for lower electronic states, 2 runs (124 to 138 atoms): 136 to 296 s each on 16 vCPUs (AMD EPYC, Intel Xeon).", "optB88-vdW single point on a slab in our DFT code, with a search for lower electronic states, 2 runs (124 to 138 atoms): 45 to 92 s each on 16 vCPUs (AMD EPYC).", "RPBE single point on a slab in our DFT code, with a search for lower electronic states, 2 runs (124 to 138 atoms): 34 to 108 s each on 16 vCPUs (AMD EPYC, Intel Xeon).", "rev-vdW-DF2 force constants of an adsorbate by finite differences in our DFT code, 3 runs (138 atoms): 393 to 621 s each on 16 vCPUs (AMD EPYC)."]}